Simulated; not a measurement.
{"fragment": "TaBr4", "formula": "TaBr4", "face": "TaSi₂(10-12)", "about": "Part of a network of reactions for the thermal atomic layer deposition of TaSi2 on itself. The slab was cut from the crystal at rev-vdW-DF2's lattice (a = 4.800, c = 6.586 Å), and is 7.6 Å thick, with its lowest 52% of atoms held and Si outermost. In rev-vdW-DF2 it had the lowest surface energy of 24 endings of 6 low-index faces that aren't polar, each in its smallest cell, at chemical potentials midway between those of the film's equilibria with its two neighbouring solids. In rev-vdW-DF2's tests of this slab with Cl, CO and an adatom, a finer k-mesh than the energies' moved an energy of adsorption by up to 0.009 eV (0.6%), a wider cell (where the site was the same) by 0.01 eV (0.7%), and more held layers by 0.06 eV (3.8%), where the percentages are of those energies' mean size.", "method": "Plane-wave PAW DFT. rev-vdW-DF2 made the structures and vibrations, from starts that learned potentials proposed, and r²SCAN+rVV10, optB88-vdW and RPBE are single points on those structures. optB88-vdW is close kin to rev-vdW-DF2, so their agreement shows little, and RPBE has no dispersion, so it binds large fragments too weakly. A star marks what is adsorbed. Each fragment is alone in its cell on a clean face, where a film that grows is crowded and rough. Energies are electronic, with no zero-point energy unless they say so. The slab is Ta27Si60, with its lowest 45 atoms held, in a cell of 1.53 nm² by 25 Å, with a dipole correction. Its k-mesh is 2×2 shifted for structures and 3×3 shifted for energies, which are extrapolated from a Gaussian smearing of 0.2 eV. Each energy had a search for lower electronic states. rev-vdW-DF2's also tested for a magnet, and the other methods have spin only where it found one. Free molecules and solids were relaxed in rev-vdW-DF2 too, in cells and meshes of their own, and each method has one cutoff for them and the slab. Atoms count as bonded within 1.22 times the sum of their covalent radii plus 0.1 Å, and hollows of different stacking aren't told apart. Wavenumbers are with the slab held still, so by the reduced mass the stretch of a bond to one of its atoms is too low, by up to about half where that atom is much the lighter.", "search": "The learned potential PET-MAD relaxed 112 starts, which were made by docking it at random sites. It then tried 96 changes to the lowest. Another learned potential relaxed 144 more starts. DFT relaxed 4 of the proposed structures.", "known_errors": ["Against 9 binding energies of H, O and small molecules on Ru, Rh and Ir, derived from measurements, the mean absolute error was 0.33 eV (29% of the mean size) in rev-vdW-DF2, 0.49 (43%) in r²SCAN+rVV10, 0.33 (29%) in optB88-vdW and 0.29 (25%) in RPBE. In rev-vdW-DF2, all of them were too strong. RPBE's error is mostly that of NH₃ and two alkanes, which it binds too weakly or not at all. In rev-vdW-DF2, 7 differences between them of over 0.2 eV (0.61 on average) were 25% off, and 100% had the right sign. So rev-vdW-DF2 missed our pass mark (0.2 eV and 25%, with differences under 50% off and 85% right in sign). Trends between faces are barely tested. No measured case had a halogen, a precursor or a large ligand, or was on Mo or a compound.", "In all 26 whole reactions that were checked against tabulated enthalpies (of metal halides, carbonyls and RuO₄), all four methods put the way from the gaseous precursor to the film too far uphill, by a mean 1.6 to 1.9 eV a molecule (47% to 57% of the mean size). Their spread doesn't show this error, and how it's shared among the steps is unknown.", "A random 75 early fragments were searched again, about three times as hard and from another seed. In rev-vdW-DF2 that found a state over 0.1 eV lower (3% of a mean formation energy) in 6 of them, by at most 0.8 eV. The larger ones among them had had about 50 to 65 starts on PET-MAD, where later ones have 112."], "first_starts_that_became_something_else_on_PET-MAD": {"TaBr3* + Br*": 24}, "adsorption_energy_eV": {"reaction": "TaBr4(g) → TaBr4*", "unpaired_electrons_in_the_gas": 1, "rev-vdW-DF2": -3.12, "r²SCAN+rVV10": -3.08, "optB88-vdW": -2.92, "RPBE": -1.41, "range": "1.71 eV, 65% of their mean size (0.20 eV without RPBE)", "signs": "agree"}, "formation_energy_eV": {"reaction": "Ta(solid) + 4 HBr(g) → TaBr4* + 2 H2(g)", "rev-vdW-DF2": -5.44, "r²SCAN+rVV10": -5.73, "optB88-vdW": -5.56, "RPBE": -3.86, "range": "1.87 eV, 36% of their mean size (0.29 eV without RPBE)", "signs": "agree"}, "desorption": {"about": "Whole, by detailed balance with an ideal gas, assuming that every collision sticks with no barrier, on 15 sites a nm². It may react sooner. The adsorbate's atoms vibrate harmonically on a rigid slab, with imaginary modes and those under 50 cm⁻¹ raised to that, which understates the entropy of what is loosely bound.", "°C": [200, 300, 400], "rev-vdW-DF2_zero_point_change_on_adsorbing_eV": 0.01, "free_energy_of_adsorption_at_10_Pa_eV": {"rev-vdW-DF2": [-1.64, -1.35, -1.06], "r²SCAN+rVV10": [-1.6, -1.31, -1.02], "optB88-vdW": [-1.44, -1.15, -0.86], "RPBE": [0.07, 0.36, 0.65]}, "log10_rate_constant_per_s": {"rev-vdW-DF2": [-13.9, -8.3, -4.4], "r²SCAN+rVV10": [-13.5, -8.0, -4.1], "optB88-vdW": [-11.8, -6.6, -2.9], "RPBE": [4.3, 6.7, 8.3], "range": [18.2, 15.0, 12.7], "range_without_RPBE": [2.1, 1.7, 1.5]}}, "in_rev-vdW-DF2": {"bonded": "Ta to 5 Si and 2 Ta; Br to 1 Si (×2); Br to 1 Ta (×2)", "bonds_to_the_slab_Å": {"Ta1–Si(s)": [2.52, 2.54, 2.75, 2.8, 3.0], "Ta1–Ta(s)": [3.06, 3.14], "Br2–Si(s)": [2.4], "Br3–Ta(s)": [2.78], "Br4–Si(s)": [2.43], "Br5–Ta(s)": [2.78]}, "own_bonds_Å": {"Ta1–Br2": 2.99, "Ta1–Br3": 2.75, "Ta1–Br4": 2.9, "Ta1–Br5": 2.76}, "bader_charge_e": -0.95, "bader_charges_e": {"Ta1": 1.18, "Br2": -0.56, "Br3": -0.52, "Br4": -0.54, "Br5": -0.52}, "work_function_eV": {"clean": 4.94, "with_it": 5.06}, "d_band_centre_of_the_bonded_atoms_when_clean_eV": 0.62, "largest_move_of_a_slab_atom_Å": 0.32, "wavenumbers_cm-1": "36 51 61 64 78 85 98 108 114 120 138 143 156 160 168", "poses_and_their_eV_above_it_on_the_structures_mesh": [["Ta to 5 Si and 2 Ta; Br to 1 Si (×2); Br to 1 Ta (×2)", 0.0], ["Ta to 5 Si and 2 Ta; Br to 1 Ta (×2); Br to 1 Si (×2)", 0.0], ["Ta to 4 Si and 2 Ta; Br to 1 Ta; Br to 1 Si; Br to 1 Si and 1 Ta", 0.14], ["Ta to 3 Si and 3 Ta; Br to 1 Ta (×3)", 0.43]], "structure_Å": "Ta1 0.00 0.00 0.91; Br2 2.60 0.14 2.38; Br3 0.14 2.51 2.03; Br4 0.24 -2.57 2.25; Br5 -2.43 -0.54 2.10; Si(s) -0.15 -0.02 -1.60; Ta(s) -2.54 -1.01 -0.64; Ta(s) 0.67 2.51 -0.70; Si(s) 1.67 -1.51 -0.67; Si(s) -0.73 -2.78 0.03; Si(s) 2.54 0.82 0.07; Si(s) -1.83 1.47 -0.05"}, "run_times": ["a search for a fragment's poses with the learned potential PET-MAD (92 atoms): 907 s on 16 vCPUs (AMD EPYC).", "relaxations with a learned potential, and not DFT (92 atoms): 20 s on one shared H100.", "rev-vdW-DF2 relaxation of a slab, 5 runs (87 to 92 atoms): 36 to 264 s each on 16 vCPUs (AMD EPYC).", "rev-vdW-DF2 single point on a slab, with a search for lower electronic states, 3 runs (87 to 92 atoms): 24 to 454 s each on 16 vCPUs (AMD EPYC).", "r²SCAN+rVV10 single point on a slab, with a search for lower electronic states, 2 runs (87 to 92 atoms): 135 to 276 s each on 16 vCPUs (AMD EPYC).", "optB88-vdW single point on a slab, with a search for lower electronic states, 2 runs (87 to 92 atoms): 43 to 98 s each on 16 vCPUs (AMD EPYC).", "RPBE single point on a slab, with a search for lower electronic states, 2 runs (87 to 92 atoms): 48 to 95 s each on 16 vCPUs (AMD EPYC).", "rev-vdW-DF2 force constants of an adsorbate by finite differences in the DFT code (92 atoms): 721 s on 16 vCPUs (AMD EPYC)."]}